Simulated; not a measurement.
{"formula": "Ba8Pd3As", "space_group": "R-3m", "property": "one free layer's structure and bands, and the energy to peel it off the crystal", "method": {"name": "r²SCAN+rVV10", "program": "dft", "known_error": "In our tests its exfoliation energies lay within the wide scatter of measurements for three crystals and 35% under the one measurement for a fourth, and of gapless layers only graphene has been compared, whose work function it put 0.3 eV too low."}, "notes": ["The layer's values leave out spin–orbit coupling.", "The layer was relaxed with about 14 Å of vacuum between its images, keeping its symmetry, and wasn't tested for distortions or unstable vibrations. Its cell is converged to about 0.3% by its stress, with any steps made between relaxations in fixed cells.", "The space group and the ground state are the bulk crystal's, as are the sizes of the errors in the later notes, though their warnings about the method hold for the layer too."], "caution": "Some of these results are doubtful; see the notes after them.", "values": {"exfoliation_energy_meV_per_Å2": 34.3, "exfoliation_energy_meV_per_atom": 214, "exfoliation_energy_from_a_better_stacking_meV_per_Å2": 34.6, "layer_band_gap_eV": 0.0, "layer_states_at_fermi_level_per_eV_per_atom": 1.06, "layer_work_function_eV": 2.46, "layer_magnetic_order": "none", "layer_thickness_between_outermost_nuclei_Å": 3.38, "layer_strain_when_freed_percent": 1.0, "layer_spacing_in_the_crystal_Å": 7.54, "shortest_contact_between_layers_Å": 4.9}, "structure": {"free_layer": {"layer_group_in_its_standard_setting": "p-3m1", "cell": {"a": 9.396, "b": 9.396, "gamma": 120.0}, "columns": ["element", "x", "y", "height_Å"], "atoms": [["Ba", 0.6667, 0.3333, -1.69], ["Ba", 0.1683, 0.3366, -1.639], ["Ba", 0.1683, 0.8317, -1.639], ["Ba", 0.6634, 0.8317, -1.639], ["Ba", 0.3366, 0.1683, 1.639], ["Ba", 0.8317, 0.1683, 1.639], ["Ba", 0.8317, 0.6634, 1.639], ["Ba", 0.3333, 0.6667, 1.69], ["Pd", 0.0, 0.5, 0.0], ["Pd", 0.5, 0.0, 0.0], ["Pd", 0.5, 0.5, 0.0], ["As", 0.0, 0.0, 0.0]], "relaxed_in": "r²SCAN+rVV10"}, "bulk_crystal": {"cell": {"a": 9.303, "c": 22.614}, "sites": [["Ba", "6c", 0, 0, 0.2444], ["Ba", "18h", 0.165, 0.835, 0.0917], ["Pd", "9d", 0.5, 0, 0.5], ["As", "3b", 0, 0, 0.5]], "relaxed_in": "r²SCAN+rVV10", "starting_structure": "a calculated one from the Alexandria database"}}, "ground_state": {"method": "r²SCAN+rVV10", "program": "dft", "energy_above_hull_meV_per_atom": 57, "magnetic_order": "none"}, "notes_on_the_results": {"notes": ["Those differ slightly, which adds to the error of any difference between the runs, and can by itself fail a check.", "By an estimate from runs of rigid layers, the crystal would gain 0.3 meV/Å² by sliding its layers to another stacking.", "The shortest contact between the crystal's layers is Ba–Ba, which may be partly a chemical bond, unlike those in the van der Waals crystals of our tests."]}, "run_times": {"this_property": ["r²SCAN+rVV10 single point, 8 runs (12 atoms, 324 k-points): 20 to 84 s each on 16 vCPUs, summing to 4.8 min.", "r²SCAN+rVV10 single point, 2 runs (12 atoms, 36 k-points, cell with vacuum): 89 s to 1.9 min each on 4 vCPUs (Intel Xeon).", "r²SCAN+rVV10 single point, 2 runs (12 atoms, 36 k-points, spin-polarised, cell with vacuum): 3.5 to 4.5 min each on 16 vCPUs (Intel Xeon).", "r²SCAN+rVV10 relaxation in a fixed cell, 3 runs (12 atoms, 36 k-points, cell with vacuum, 4 steps): 52 to 56 s each on 16 vCPUs, summing to 2.7 min.", "r²SCAN+rVV10 single point with band energies (12 atoms, 36 k-points, bands at 46 k-points, cell with vacuum): 39 s on 16 vCPUs (AMD EPYC).", "Together these used 4.6 vCPU-hours."]}}